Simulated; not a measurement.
{"formula": "Ti2NiB2", "space_group": "Cmmm", "property": "vacancy", "of": {"defect": "Ti vacancy", "charge": 0}, "method": {"name": "r²SCAN supercell, relaxed in a fixed cell", "program": "dft", "known_error": "In 25 pure metals the vacancy's energy was 0.3 eV from the measured one on average and up to 1.1 eV off; no alloy or metallic compound was checked, and of magnetic compounds only two oxides, whose O vacancies were 0.3 and 0.9 eV too high."}, "caution": "The crystal's structure or ground state is in some doubt; see the notes after the results.", "values": {"formation_energy_with_its_atom_put_in_its_element_eV": null, "element_as": null, "change_of_net_moment_muB": null}, "structure": {"cell": {"a": 2.998, "b": 10.703, "c": 3.261}, "sites": [["Ti", "4i", 0, 0.1368, 0], ["Ni", "2c", 0.5, 0, 0.5], ["B", "4j", 0, 0.2941, 0.5]], "relaxed_in": "r²SCAN", "starting_structure": "a calculated one, made by putting other elements into a structure from the Materials Project or the Crystallography Open Database and relaxing it with the learned potential PET-OMat"}, "ground_state": {"method": "r²SCAN", "program": "dft", "energy_above_hull_meV_per_atom": 24, "magnetic_order": "antiferromagnetic", "kind_of_order_is_decided_in_this_method": false}, "notes_on_the_results": {"notes": ["Its energy isn't settled. It changes the moments of atoms over 5.0 Å away by up to 0.4 μB, so the supercell has left the crystal's magnetic state. In a supercell of 80 atoms that repeats every 9.6 Å, the calculation gave 4.59 eV for the vacancy, against ω-Ti (space group P6/mmm, lower in r²SCAN than its usual form). A lone vacancy's energy in this crystal may be very different, so nothing here counts as a value. A learned potential (PET-OMat) gave DFT its first guess.", "The remaining notes are on the crystal's structure and ground state.", "The magnetic order is undecided, since the lowest states are too close to rank with confidence. Only some starts reach its moments, and DFT often gives such a metal moments that the real one lacks, so this one's may not be real."]}, "run_times": {"this_property": ["The learned potential PET-OMat, relaxations of a supercell with a vacancy (79 atoms, 1 defect position): 33 s on 16 vCPUs (AMD EPYC).", "r²SCAN relaxation in a fixed cell, 2 runs (24 k-points, spin-polarised, 4 steps): 5.6 min (79 atoms) and 5.7 min (80 atoms) on 16 vCPUs.", "r²SCAN single point, 3 runs (spin-polarised): from 78 s (10 atoms, 1,400 k-points) to 20 min (79 atoms, 175 k-points) on 16 vCPUs, summing to 23 min.", "r²SCAN single point (10 atoms, 192 k-points, spin-polarised): 45 s on 4 vCPUs (Intel Xeon).", "Together these used 9.4 vCPU-hours.", "Its runs, timed or not, include those on the perfect crystal, but not any shared ones behind its element's energy."]}}